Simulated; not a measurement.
{"formula": "Cr2V4S9", "space_group": "C2/c", "property": "Bader charges", "method": {"name": "r²SCAN, with Bader's analysis of the density", "program": "our DFT code", "known_error": "In our tests on over 100 crystals, our DFT code's and VASP's mean charges of an element differed by 0.01 e in the median, and by about 0.3 e at most, in perchlorates, where our DFT code's match a calculation with all the electrons."}, "notes": ["A Bader charge is not an oxidation state: in a salt it's usually smaller, and in an alloy it also counts how the atoms share the space.", "Our own script averages the atoms' charges, and gives any maximum of the density on a bond between two like atoms of a non-metal or metalloid to those atoms.", "Electrons between the atoms, as in an electride, count as an atom's unless the density has a maximum there.", "The remaining notes are on the crystal's structure and ground state.", "Without a U, r²SCAN can turn an insulating sulfide or selenide with moments into a metal, as r²SCAN did GaV₄S₈ in our tests, though most such metals had no gap in HSE06 either.", "r²SCAN can give a metal moments that are too large, or that the real one lacks, and can choose the wrong order."], "structure": {"cell": {"a": 10.576, "b": 5.986, "c": 16.33, "beta": 90.5}, "sites": [["Cr", "8f", 0.0018, 0.0043, 0.1558], ["V", "8f", 0.164, 0.5005, 0.1749], ["V", "8f", 0.1722, 0.4848, 0.9936], ["S", "4e", 0, 0.6876, 0.25], ["S", "8f", 0.0068, 0.3433, 0.0805], ["S", "8f", 0.1554, 0.1607, 0.2527], ["S", "8f", 0.1673, 0.1807, 0.5835], ["S", "8f", 0.1749, 0.1615, 0.9111]], "relaxed_in": "r²SCAN", "starting_structure": "a calculated one from the Alexandria database"}, "values": {"mean_charges_e": {"Cr": 1.39, "V": 1.52, "S": -0.98}, "mean_basin_volumes_Å3": {"Cr": 9.7, "V": 9.6, "S": 22.3}}, "ground_state": {"method": "r²SCAN", "program": "our DFT code", "energy_above_hull_meV_per_atom": 37, "magnetic_order": "ferromagnetic"}, "run_times": {"this_property": ["Our DFT code, r²SCAN single point with Bader charges (30 atoms, 192 k-points, spin-polarised): 1.8 min on 16 vCPUs (AMD EPYC)."]}}